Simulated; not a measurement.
{"formula": "MgTi2O5", "space_group": "Cmcm", "property": "the formation energy and the cohesive energy", "method": {"name": "the RPA on formation and cohesion, starting from the crystal as relaxed in r²SCAN", "program": "VASP 6.6.1", "as_run": ["VASP calculated the energy by the RPA, with exact exchange, on r²SCAN's orbitals, for the structure that r²SCAN relaxed, and moved no atom."], "by_quantity": ["formation energy: RPA; from hcp Ti", "cohesive energy: RPA"], "in_general": "Exact exchange plus correlation in the random-phase approximation (RPA), on r²SCAN's orbitals, for the relaxed crystal, its elements and most free atoms, without vibrations. It takes metals and magnets. In our tests it missed 41 measured formation enthalpies by 0.05 eV per atom on average, and r²SCAN by 0.07. Twelve light insulators' cohesive energies were 0.1 to 0.4 eV per atom below the measurements in Goldzak et al. (2022). VASP gives the exchange and correlation energies. In a second check, our DFT code repeats them for the crystal and most elements, but no free atom. Our own scripts combine and extrapolate runs with several cutoffs, k-meshes, boxes and frozen cores.", "caveats": ["In our tests the RPA bound most nonmagnetic oxides and fluorides too weakly, usually by under 0.1 eV per atom, and at worst by about 0.2.", "The error is judged from the changes with the k-mesh and from tests against a second program. The cohesive energy's error also has an allowance for the free atoms, which is largest, and partly a guess, for an open d shell. Both errors leave out the RPA's own error.", "The RPA's orbitals, r²SCAN's and not PBEsol's, were chosen here partly because they matched measured energies and volumes slightly better, in tests that may have included this crystal.", "Real samples have Mg and Ti partly exchanged. This is the fully ordered structure."]}, "notes": ["VASP calculated the energy by the RPA, with exact exchange, on r²SCAN's orbitals, for the structure that r²SCAN relaxed, and moved no atom.", "The error is judged from the changes with the k-mesh and from tests against a second program. The cohesive energy's error also has an allowance for the free atoms, which is largest, and partly a guess, for an open d shell. Both errors leave out the RPA's own error. Between two forms of one formula the elements cancel, which usually leaves an error of 0.01 to 0.025 eV per atom. The calculations went as far as 32 k-points for MgTi₂O₅."], "values": {"formation_energy_by_the_RPA_in_eV_per_atom": "-3.19 (from hcp Ti)", "cohesive_energy_by_the_RPA_in_eV_per_atom": 6.04}, "structure": {"cell": {"a": 3.728, "b": 9.724, "c": 10.015}, "sites": [["Mg", "4c", 0, 0.196, 0.25], ["Ti", "8f", 0, 0.1328, 0.5672], ["O", "4c", 0, 0.7833, 0.25], ["O", "8f", 0, 0.0465, 0.113], ["O", "8f", 0, 0.3137, 0.0623]], "relaxed_in": "r²SCAN", "starting_structure": "a calculated one from the Materials Project"}, "notes_on_the_results": {"notes": ["Formation energy by the RPA: −3.19 ± 0.03 eV per atom, from hcp Mg (space group P6_3/mmc), hcp Ti (space group P6_3/mmc) and O₂ molecules, whose energies were found beforehand. Solid Mg and Ti are as r²SCAN+rVV10 relaxed them.", "r²SCAN itself gives a formation energy of −3.275 eV per atom, from ω-Ti (space group P6/mmm, lower in r²SCAN than its usual form). In our tests the RPA bound most nonmagnetic oxides and fluorides too weakly, usually by under 0.1 eV per atom, and at worst by about 0.2.", "Cohesive energy by the RPA: 6.04 ± 0.16 eV per atom, from free atoms, without zero-point motion. For comparison, it gives 1.37 for hcp Mg, 4.6 ± 0.6 for hcp Ti and 2.46 for O₂ molecules, in eV per atom.", "r²SCAN itself gives a cohesive energy of 6.44 eV per atom. On the same structure as the RPA, exact exchange alone gives 3.4 eV per atom."], "on_the_method": {"uncertainty_of_the_calculation": {"formation energy": "0.03 eV per atom", "cohesive energy": "0.16 eV per atom"}}}, "run_times": {"this_calculation": ["Choice of k-meshes: 1 s on 4 vCPUs (Intel Xeon).", "VASP, r²SCAN ground state, 3 runs (16 atoms): from 3.2 min (9 k-points) to 40 min (864 k-points) on 16 vCPUs, summing to 48 min.", "VASP, RPA@r²SCAN total energy with its ground state (16 atoms, 9 k-points, 540 eV cutoff, all bands, 360 eV response cutoff): 2.7 h on 32 vCPUs (AMD EPYC).", "VASP, RPA@r²SCAN total energy at reduced cutoffs with its ground state (16 atoms, 9 k-points, 400 eV cutoff, bands to 220 eV, 150 eV response cutoff): 8.1 min on 16 vCPUs (AMD EPYC).", "VASP, RPA@r²SCAN total energy at reduced cutoffs with its ground state (16 atoms, 32 k-points, 400 eV cutoff, bands to 220 eV, 150 eV response cutoff): 49 min on 32 vCPUs (Intel Xeon).", "Together these used 127 vCPU-hours."]}}